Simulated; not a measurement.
{"formula": "Sr3MgRe2N6", "space_group": "P-3m1", "property": "relaxed structure and formation energy", "method": {"name": "r²SCAN", "program": "dft", "known_error": "On compounds other than oxides and halides in our tests, it missed measured formation enthalpies by 0.06 eV per atom and volumes by 1.6% on average. Its competing phases and elements may have used any of our builds. Put on one zero, their energies agreed within 0.13 meV per atom in nine of ten, but about one magnetic run in fifty ended in another state."}, "notes": ["A learned potential took the relaxation's first steps, and DFT finished it. No distortion of lower symmetry was looked for, except any that an order of spins or orbitals brings, so the crystal may be unstable against one.", "The values with spin–orbit coupling rest on a further run, with no atom moved. All the others leave it out.", "The hull is built from a list of measured and predicted phases of these elements, in the same method. Most of those were relaxed by a learned potential and then loosely by DFT, which in a few left the potential's cell as it was.", "In our tests the cohesive energies of 22 transition metals missed by 0.4 eV per atom on average, and a compound carries its elements' errors in proportion.", "A label such as Sr1 counts that element's sites, in the structure's order.", "The formation energy is relative to fcc Sr (ferromagnetic in r²SCAN, unlike the real metal; the moments lower that metal by about 8 meV per Sr atom), hcp Mg, hcp Re and N₂ molecules.", "Our list of phases has no other structure of this formula, so none was compared.", "The gap in r²SCAN is typically 20 to 30% too narrow, by our tests."], "values": {"formation_energy_eV_per_atom": -0.884, "energy_above_hull_meV_per_atom": 0, "cohesive_energy_eV_per_atom": 5.13, "band_gap_eV": 1.45, "gap_is_direct": false, "least_direct_gap_eV": 1.51, "density_g_per_cm3": 5.94, "volume_Å3_per_atom": 17.32, "magnetic_order": "none", "formation_energy_with_spin_orbit_eV_per_atom": -0.875, "band_gap_with_spin_orbit_eV": 1.4, "least_direct_gap_with_spin_orbit_eV": 1.45, "dimensions_of_bonding": 3, "is_polar": false, "nearest_neighbours_Å": {"Re–N": 1.78, "Mg–N": 2.21, "Sr–N": 2.62}, "neighbours": {"Sr1": "6 N at 2.62 Å", "Sr2": "9 N (6 at 2.99 and 3 at 3.21 Å) and 1 Re at 3.13 Å", "Mg": "6 N at 2.21 Å [MgN₆ octahedron, angles 85 to 95°]", "Re": "3 N at 1.78 Å [ReN₃, with angles of 115°]", "N": "1 Re at 1.78 Å, 1 Mg at 2.21 Å and 4 Sr (1 at 2.62, 2 at 2.99 and 1 at 3.21 Å)"}, "shortest_distances_of_other_pairs_Å": {"Sr–Mg": 3.36, "Mg–Re": 3.89}, "lowest_mixture_of_other_formulas": [{"formula": "Sr5Re2N7", "space_group": "P-1", "share_of_atoms": 0.651, "formation_energy_eV_per_atom": -0.956, "structure_is_by_analogy": true}, {"formula": "Mg4ReN5", "space_group": "P-1", "share_of_atoms": 0.208, "formation_energy_eV_per_atom": -0.832, "structure_is_from": "our own calculations"}, {"formula": "SrRe2N4", "space_group": "Cmm2", "share_of_atoms": 0.123, "formation_energy_eV_per_atom": -0.675, "structure_is_from": "our own calculations"}, {"formula": "Re", "share_of_atoms": 0.018}], "energy_above_that_mixture_meV_per_atom": -6}, "structure": {"cell": {"a": 5.977, "c": 6.718}, "sites": [["Sr", "1a", 0, 0, 0], ["Sr", "2d", "1/3", "2/3", 0.302], ["Mg", "1b", 0, 0, 0.5], ["Re", "2d", "1/3", "2/3", 0.768], ["N", "6i", 0.1666, 0.8334, 0.7054]], "relaxed_in": "r²SCAN", "before_relaxation": {"source": "a calculated one from the Alexandria database", "space_group": "P-3m1", "cell": {"a": 6.026, "c": 6.757}, "sites": [["Sr", "1a", 0, 0, 0], ["Sr", "2d", "1/3", "2/3", 0.2998], ["Mg", "1b", 0, 0, 0.5], ["Re", "2d", "1/3", "2/3", 0.7688], ["N", "6i", 0.166, 0.834, 0.7059]]}}, "notes_on_the_results": {"notes": ["Through its 6 N, Sr1 shares faces with 2 Mg, edges with 6 Sr, and corners with 6 Sr (Sr–N–Sr 171°) and 6 Re. Through its 9 N, Sr2 shares faces with 3 Sr, 3 Mg and 1 Re, edges with 3 Sr and 3 Re, and corners with 9 Sr. Through its 6 N, Mg shares faces with 8 Sr, and corners with 6 Re. Through its 3 N, Re shares a face with 1 Sr, edges with 3 Sr, and corners with 3 Sr and 3 Mg.", "The relaxed crystal is itself among the listed phases, one from Alexandria.", "No moments survive from a start with parallel spins.", "The band gap is indirect, from Γ to A. The least direct gap lies at A."]}, "run_times": {"relaxation_and_ground_state": ["The learned potential PET-MAD, first guess at the structure, which DFT may not use (12 atoms): 11 s on 4 vCPUs (Intel Xeon).", "r²SCAN single point, 3 runs (12 atoms): from 4 s (36 k-points) to 11 s (4×4×4 k-mesh, spin-polarised) on 4 vCPUs (AMD EPYC), summing to 23 s.", "r²SCAN relaxation (12 atoms, 4×4×4 k-mesh, 6 steps): 10 s on 4 vCPUs (AMD EPYC).", "r²SCAN single point with band energies, 2 runs (12 atoms, 4×4×4 k-mesh): 6 s (bands at 6 k-points) and 10 s (bands at 39 k-points) on 4 vCPUs (AMD EPYC).", "r²SCAN+SOC single point with band energies (12 atoms, 36 k-points, bands at 8 k-points): 8 s on 16 vCPUs (AMD EPYC).", "Together these used 6.1 vCPU-minutes."]}}